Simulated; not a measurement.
{"formula": "Rb4Np3SbTe8", "space_group": "R-3m", "property": "electric field gradients and quadrupole couplings", "method": {"name": "r²SCAN+rVV10", "program": "dft", "known_error": "In our tests on 74 crystals, none a known magnet or with a U, 83 quadrupole couplings lay typically 10% from the measured ones, but small ones can be far off, and in four salts with nearly degenerate d orbitals Fe's Mössbauer splittings were mostly 1.6 to 3 times too large."}, "notes": ["The gradients are for atoms at rest. Vzz is the tensor's principal value of largest size. A coupling is the size of eQVzz/h, for the isotope's tabulated quadrupole moment Q (Stone, IAEA, INDC(NDS)-0833, 2021). A site's number counts its element's sites in the structure's order.", "Spin–orbit coupling is left out, which can move the gradients at and beside Np, Sb and Te. In our tests it moved some heavy elements' by next to nothing, and Bi's in Bi₂Se₃ by over half.", "The gradients are those of the magnetic state, whose order, uneven filling of the orbitals or slight distortion can give a site a gradient or an asymmetry that the structure's symmetry forbids. Where it makes a site's atoms differ, the largest is given. An NQR line leaves out the hyperfine field of that order, which would split it.", "The remaining notes are on the crystal's structure and ground state.", "A partly filled 5f shell has several states in r²SCAN, and a calculation can end in one that is up to 0.1 eV per atom above the lowest, with another gap and another ranking of the magnetic orders.", "The ground state's moments on neptunium are the spins alone, without the orbital moments that spin–orbit coupling brings. The real moments on neptunium, and their order, may be quite different, or they may vanish.", "With moments on an open 5f shell, the gap in r²SCAN+rVV10 was typically one to two thirds of HSE06's in our tests, both without spin–orbit coupling, which may narrow them.", "With spin–orbit coupling a gap in r²SCAN+rVV10 is usually too narrow, so it needn't be nearer the real one than the gap without.", "r²SCAN+rVV10 can choose the wrong magnetic order, or give one to a crystal that really has none."], "caution": "The crystal's structure or ground state is in some doubt; see the notes after the results.", "values": {"sites": {"Rb1": {"Vzz_1e21_V_per_m2": -2.69, "asymmetry": 0.01, "isotope": "87Rb", "quadrupole_coupling_size_MHz": 8.67, "highest_NQR_line_MHz": 4.34}, "Rb2": {"Vzz_1e21_V_per_m2": -3.21, "asymmetry": 0.11, "isotope": "87Rb", "quadrupole_coupling_size_MHz": 10.4, "highest_NQR_line_MHz": 5.2}, "Np": {"Vzz_1e21_V_per_m2": null}, "Sb": {"Vzz_1e21_V_per_m2": -5.02, "asymmetry": 0.03, "Vzz_axis": "along c", "isotope": "121Sb", "quadrupole_coupling_size_MHz": 66.0, "highest_NQR_line_MHz": 19.8}, "Te1": {"Vzz_1e21_V_per_m2": 1.48, "asymmetry": 0.09}, "Te2": {"Vzz_1e21_V_per_m2": 26.4, "asymmetry": 0.03}}}, "structure": {"cell": {"a": 9.183, "c": 25.242}, "sites": [["Rb", "3a", 0, 0, 0], ["Rb", "9e", 0.5, 0, 0], ["Np", "9d", 0.5, 0, 0.5], ["Sb", "3b", 0, 0, 0.5], ["Te", "6c", 0, 0, 0.2355], ["Te", "18h", 0.1641, 0.8359, 0.5679]], "relaxed_in": "r²SCAN+rVV10", "starting_structure": "a calculated one from the Alexandria database"}, "ground_state": {"method": "r²SCAN+rVV10", "program": "dft", "energy_above_hull_meV_per_atom": 6, "magnetic_order": "ferrimagnetic", "kind_of_order_is_decided_in_this_method": false}, "notes_on_the_results": {"notes": ["In 10²¹ V/m², Vzz comes out as +5.59 (asymmetry 0.16) at Np. That isn't given as a value, since the f shell may be partly filled, and this calculation can't be relied on for which of its orbitals are filled.", "By Löwdin's projections, Sb's p orbital along the axis of Vzz holds 0.89 electrons, and the two across it 0.83 each on average. These counts move charge from anions to cations, so they compare only between sites with like neighbours, and to about 0.03 electron. In our tests an imbalance of under 0.2 electron followed the gradient poorly.", "The remaining notes are on the crystal's structure and ground state.", "The magnetic order is undecided, since the states that were compared may fill their orbitals differently.", "An earlier run with moments ended about 37 meV per atom below the ground state that is given, in a state of the electrons that the final runs didn't find again. So the crystal's energy is probably too high by about that, and the differences between its magnetic orders are in doubt."]}, "run_times": {"this_property": ["r²SCAN+rVV10 single point with electric field gradients, with its SCF unconverged (16 atoms, 4×4×4 k-mesh, spin-polarised): 3.0 min on 16 vCPUs (AMD EPYC).", "r²SCAN+rVV10 single point with electric field gradients (16 atoms, 4×4×4 k-mesh, spin-polarised): 2.2 min on 16 vCPUs (AMD EPYC).", "r²SCAN+rVV10 single point (16 atoms, 4×4×4 k-mesh, spin-polarised): 7.5 min on 16 vCPUs (Intel Xeon).", "Together these used 3.4 vCPU-hours."]}}